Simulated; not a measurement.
{"formula": "Sr2Ag3Ga4Al", "space_group": "P-4m2", "property": "optical response and colour of a metal", "method": {"name": "r²SCAN", "program": "dft", "known_error": "In our tests on 21 metals, its reflectance near 633 nm missed the measured one by 4 percentage points in the median, but by 19 to 28 in copper, TiN and AuAl₂, and in an earlier test by 38 in VN."}, "notes": ["The spectrum is that of independent particles, without local fields or spin–orbit coupling. The free electrons' damping isn't calculated, but taken as 0.1 eV. The transitions between bands are smeared by 0.1 eV, and their lifetimes, which would smooth peaks and dips, are left out.", "A reflectance is a flat surface's at normal incidence, and the colour is that of its mirror reflection in daylight. They and ε are means over polarisations. The film is free-standing and has that mean ε, and the sunlight is AM1.5G. The sphere is far smaller than the wavelength, and a value for a range is a mean over photon energy. The dip is the lowest clear local minimum from 390 to 750 nm, and its place is only rough.", "r²SCAN puts the filled d bands of Ag too high, so any transitions from them begin too low, in a true metal by some tenths of an eV.", "The lowest plasmon is taken as the first energy at which ε₁ rises through zero with an ε₂ under 2, or under 5 if that zero is sharp. The strongest peak of energy loss can lie far higher. Over 8 eV ε₁ often grazes zero, so the plasmon can be many eV wide, and another zero could have counted. Its energy hasn't been tested against measurement."], "structure": {"cell": {"a": 4.389, "c": 11.195}, "sites": [["Sr", "2g", 0, 0.5, 0.2503], ["Ag", "1a", 0, 0, 0], ["Ag", "2g", 0, 0.5, 0.6335], ["Ga", "1c", 0.5, 0.5, 0.5], ["Ga", "1d", 0, 0, 0.5], ["Ga", "2g", 0, 0.5, 0.867], ["Al", "1b", 0.5, 0.5, 0]], "relaxed_in": "r²SCAN", "starting_structure": "a calculated one from the Alexandria database"}, "values": {"unscreened_plasma_energy_of_free_electrons_eV": 5.33, "least_unscreened_plasma_energy_over_polarisations_eV": 4.12, "polarisation_of_plasmon_and_onset": "across c", "lowest_plasmon_eV": 12.04, "interband_onset_eV": null, "reflectance_percent": {"450 nm": 48, "550 nm": 60, "633 nm": 63, "650 nm": 63}, "permittivity_at_633_nm": {"ε1": -7.9, "ε2": 15}, "dip_in_reflectance": {"wavelength_nm": 420, "reflectance_percent": 46}, "interband_ε2": {"0.5 eV": 91, "0.75 eV": 48, "1 eV": 31, "1.25 eV": 20, "1.5 eV": 16, "2 eV": 14, "3 eV": 9.1, "5 eV": 4.5}, "plasmonic_quality_−ε1/ε2_at_633_nm": 0.54, "colour_CIELAB": {"L*": 82, "a*": -2, "b*": 11, "C*": 11}, "sunlight_absorbed_by_an_opaque_piece_percent": 32, "daylight_through_a_10_nm_film_percent": 32, "width_of_hyperbolic_range_eV": 0.0, "absorption_of_a_small_sphere_in_water_um2_per_um3": {"400 to 700 nm": 24, "700 to 1350 nm": 5.0}, "mean_interband_ε2_from_800_to_2500_nm": 37}, "ground_state": {"method": "r²SCAN", "program": "dft", "energy_above_hull_meV_per_atom": 42, "magnetic_order": "none"}, "notes_on_the_results": {"notes": ["The free electrons' plasma energy is 5.33 eV (5.8 across c and 4.1 along c). The plasmon is given for light polarised across c, where the crystal conducts best. With the transitions between bands, the lowest plasmon lies at 12.04 eV, where that polarisation's ε₁ rises through zero and ε₂, with the free electrons' part, is 0.75.", "Up to 8 eV, the mean ε₂ of the transitions between bands has a local peak of 9.9 at 3.2 eV. For light polarised across c, the ε₂ of the transitions between bands is already over 1 at 0.3 eV, the lowest energy that is looked at, so no onset is given. A clear window, in which it stays under 1 just above the plasmon, is looked for only where the plasmon lies under 5 eV.", "At 633 nm, depending on the polarisation, it reflects 62% across c and 67% along c, a contrast of 5 points.", "The absorption of a small sphere of it in water has no strong, clear peak between 0.5 and 5 eV, but rises to 113 μm² per μm³ by 5 eV. The sphere's plasmon needs ε₁ near −3.5 and a small ε₂.", "From 2.64 eV to 3.28 eV, ε₁ is negative for one polarisation and positive for another, and that is the widest of several such stretches. But to count as hyperbolic it has to be larger in size than ε₂ in both, and no such range is 0.05 eV wide. Within that stretch it comes nearest at 2.80 eV, where ε is −4.9 + 8.2i across c and 2.5 + 7.0i along c."]}, "run_times": {"this_property": ["r²SCAN single point with independent-particle optics (10 atoms, 294 k-points, 147-point k-mesh for the optics, 141 bands, k·p interpolation between the k-points): 82 s on 4 vCPUs (AMD EPYC)."]}}